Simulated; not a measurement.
{"property": "migration barrier of a dopant or an impurity", "host": "Ti", "host_structure": "hcp", "guest": "Nb", "defect": "Nb on a site of Ti, paired with a vacancy of Ti", "definition": "The highest point of the lowest path that was found on which the guest can travel without end in at least one direction, counted from the defect's lowest form (a form is a relaxed local minimum). As for diffusion in equilibrium, the path needn't pass through that form, though a guest that starts there has to get out of it first. Only paths on which the vacancy stays within 4.2 Å of the guest's site count, so the path has any way that the vacancy needs round the guest as well as their exchange. It leaves out the energy to form the vacancy.", "method": "Plane-wave PAW DFT in our DFT code, on the host's r²SCAN lattice, with the supercell fixed and all atoms free. Forms were relaxed from many starts and joined by climbing-image elastic bands, in r²SCAN at 420 eV, in 96 sites with 2×2×2 k-points. In all it took 15 relaxations and 22 bands in r²SCAN. r²SCAN's barrier is from single points on the deciding structures, at 520 eV with 4×4×3 k-points. It has no spin polarisation. There is no zero-point, thermal, spin–orbit or added dispersion term.", "known_errors": "r²SCAN missed 10 measured activation energies of solutes in Cu and Al by 0.23 eV on average (at worst 0.56 too low). No other host was checked. The search can miss a lower form or path. A second one, with other random starts and twice the effort, moved 3 of 97 barriers by over 0.1 eV. VASP, on the same structures, came within 0.02 eV of 18 r²SCAN barriers of closed-shell defects in hosts with a gap, on average, and 0.11 at worst.", "migration_barrier_eV": {"r2SCAN": 0.53}, "r2SCAN_barrier_is_for_travel": "within the (0 0 1) plane", "highest_hop_in_which_the_guest_moves": {"top_over_the_lowest_form_eV": {"r2SCAN": 0.29}, "top_over_its_own_lower_end_in_r2SCAN_as_relaxed_eV": 0.28}, "diffusion_by_thermal_vacancies": {"about": "The activation energy is the formation energy, less the binding (positive if they attract), plus the migration barrier, all in r²SCAN.", "r2SCAN_vacancy_formation_eV": 2.34, "r2SCAN_binding_of_the_lowest_pair_eV": 0.12, "r2SCAN_activation_energy_eV": 2.76}, "directions": {"about": "These are r²SCAN's as relaxed, and those by extent count from form A. Directions and planes are in the conventional cell, and stand for their equivalents, which together may span more dimensions than one path does. All but the lowest had a lighter search, and so are upper bounds.", "r2SCAN_barriers_by_extent_of_travel_eV": {"within the (0 0 1) plane": 0.49, "in all three dimensions": 0.55}}, "path": {"about": "Structures and energies here are r²SCAN's as relaxed, before the final single points, and energies count from form A. A letter stands for all of a form's copies by symmetry, and a hop may be taken either way. Up to five of the lowest forms are listed, with those on the path. Other atoms than those named may lie well off their sites.", "forms": {"A": {"r2SCAN_energy_eV": 0.0, "is": "Nb on a site of Ti, with a site of Ti empty 2.9 Å from its own. Nearest to the guest are 11 Ti at 2.85 to 3.00 Å."}, "B": {"r2SCAN_energy_eV": 0.02, "is": "Nb on a site of Ti, with a site of Ti empty 2.9 Å from its own. Nearest to the guest are 11 Ti at 2.83 to 2.96 Å."}, "C": {"r2SCAN_energy_eV": 0.06, "is": "Nb on a site of Ti, with a site of Ti empty 4.1 Å from its own. Nearest to the guest are 12 Ti at 2.86 to 2.96 Å."}, "D": {"r2SCAN_energy_eV": 0.3, "is": "Nb between the sites, which leaves two sites empty, 2.9 Å apart. Nearest to the guest are 8 Ti at 2.51 to 3.00 Å."}}, "hops": [{"hop": 1, "between": ["B", "B"], "largest_moves": "Nb by 2.8 Å", "r2SCAN_energies_along_it_eV": [0.02, 0.09, 0.26, 0.29, 0.3, 0.28, 0.13, 0.02]}, {"hop": 2, "between": ["B", "B"], "largest_moves": "Ti by 2.9 Å", "r2SCAN_energies_along_it_eV": [0.02, 0.13, 0.32, 0.47, 0.48, 0.49, 0.45, 0.13, 0.02], "is_the_highest": true}], "a_sequence_of_hops_that_repeats": [1, 2], "at_the_highest_saddle": "Nearest to the guest are 9 Ti at 2.77 to 2.88 Å and 2 Ti at 3.08 to 3.15 Å.", "r2SCAN_top_of_the_lowest_path_found_that_passes_through_A_as_relaxed_eV": 0.55}, "r2SCAN_as_relaxed_by_sites_in_the_supercell_eV": {"96": 0.49}, "structures": {"about": "The cells are the host's r²SCAN ones. The atoms are those within 4.5 Å of the guest, in Å from it, as r²SCAN relaxed them. The saddle needn't lie beside the lowest form.", "space_group": "P6_3/mmc (194)", "conventional_cell_ang": [[2.935, 0.0, 0.0], [-1.468, 2.542, 0.0], [0.0, 0.0, 4.639]], "supercell_ang": [[11.742, 0.0, 0.0], [-5.871, 10.168, 0.0], [0.0, 0.0, 13.918]], "lowest_form": ["Nb 0.00 0.00 0.00", "Ti -2.85 0.01 0.00", "Ti 0.03 1.72 2.30", "Ti 0.03 1.72 -2.30", "Ti -1.42 -2.49 0.00", "Ti -1.44 -0.81 -2.36", "Ti -1.44 -0.80 2.36", "Ti 1.50 -0.81 2.33", "Ti 1.50 -0.82 -2.33", "Ti 1.52 -2.53 0.00", "Ti 2.96 0.04 0.00", "Ti 1.47 2.62 0.00", "Ti -2.90 1.74 2.27", "Ti -2.90 1.74 -2.27", "Ti 0.03 -3.36 2.32", "Ti 0.04 -3.36 -2.32", "Ti 2.96 1.73 2.31", "Ti 2.96 1.73 -2.31"], "highest_saddle": ["Nb 0.00 0.00 0.00", "Ti -1.31 -0.76 -2.32", "Ti 1.39 0.42 2.38", "Ti -2.80 0.10 0.07", "Ti -1.34 -2.47 0.08", "Ti -1.31 -0.74 2.38", "Ti 1.69 -2.29 0.22", "Ti 0.24 1.83 -2.20", "Ti 1.70 -0.70 -2.21", "Ti -1.16 2.62 0.22", "Ti 1.70 2.56 0.17", "Ti 3.14 0.16 0.12", "Ti 0.24 -3.20 -2.19", "Ti -2.66 1.82 -2.20", "Ti 0.17 -3.16 2.40", "Ti -2.69 1.75 2.41", "Ti 3.19 1.84 -2.23"]}, "warnings_in_any_run_including_those_set_aside": {"cutoff_below_recommended": "The cutoff of 420 eV is below the recommended 500 eV.", "neb_electronic_states": "The barrier may be based on energies from two different electronic states.", "neb_end_point": "The last end point is at least 0.285 eV higher than another geometry on the same side of the energy maximum, so the barrier from this end point is underestimated."}, "run_times": ["a stretch of the search, which is many r²SCAN relaxations and elastic bands, in our DFT code, 5 runs (95 atoms): 831 to 7,307 s each on 16 vCPUs (AMD EPYC).", "r²SCAN single point, at the higher cutoff and on the finer mesh, in our DFT code, 8 runs (95 atoms): 288 to 431 s each on 16 vCPUs (AMD EPYC).", "r²SCAN relaxation and single point of a cell without the pair, in our DFT code, 3 runs (95 to 96 atoms): 345 to 453 s each on 16 vCPUs (AMD EPYC)."]}